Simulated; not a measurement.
{"formula": "ZrTa5C6", "space_group": "C2/m", "property": "plasma frequency and Fermi velocity", "method": {"name": "r²SCAN", "program": "The DFT code and BoltzTraP2 26.3.1", "known_error": "In our tests on 28 metals, its plasma frequencies missed the measured ones by 13% in the median and were mostly too high, most of all in the magnets Fe and FeSn, at 1.7 and 2.6 times the measured."}, "notes": ["BoltzTraP2 interpolated the bands from 9462 irreducible k-points. The sums over the Fermi surface are at 300 K, without spin–orbit coupling. The plasma frequency is Drude's, unscreened. All electrons are taken to have one mean free path λ, which isn't calculated. Correlations that make electrons heavier are left out."], "values": {"plasma_frequency_eV": 6.81, "rms_fermi_velocity_1e5_m_per_s": 8.4, "resistivity_times_mean_free_path_1e-16_ohm_m2": 9.19, "lowest_plasma_frequency_eV": 6.48, "highest_plasma_frequency_eV": 7.0, "resistivity_times_mean_free_path_along_best_axis_1e-16_ohm_m2": 8.7, "resistivity_times_mean_free_path_along_worst_axis_1e-16_ohm_m2": 9.88}, "structure": {"cell": {"a": 5.508, "b": 9.543, "c": 5.509, "beta": 109.46}, "sites": [["Zr", "2a", 0, 0, 0], ["Ta", "2d", 0, 0.5, 0.5], ["Ta", "4g", 0, 0.3332, 0], ["Ta", "4h", 0, 0.1657, 0.5], ["C", "4i", 0.2552, 0, 0.7479], ["C", "8j", 0.2454, 0.3304, 0.7447]], "relaxed_in": "r²SCAN", "starting_structure": "a calculated one from the Alexandria database"}, "ground_state": {"method": "r²SCAN", "program": "dft", "energy_above_hull_meV_per_atom": 1, "magnetic_order": "none"}, "notes_on_the_results": {"notes": ["The plasma frequency is 7.00 eV at 27° from the normal to the bc plane, 6.94 along b and 6.48 at 27° from c, with a root mean square of 6.81.", "The resistivity times λ is 8.70 × 10⁻¹⁶ Ω m² at 30° from the normal to the bc plane, 9.07 along b and 9.88 at 30° from c, with a harmonic mean of 9.19."]}, "run_times": {"this_property": ["r²SCAN single point with band energies, 15 runs (12 atoms, 288 k-points): from 9 s (bands at 165 k-points) to 32 s (bands at 1,577 k-points) on 16 vCPUs (AMD EPYC), summing to 5.2 min.", "BoltzTraP2, band interpolation and Boltzmann transport, 3 runs (12 atoms, 6 bands): from 12 s (165 irreducible k-points) to 16 s (476 irreducible k-points) on 4 vCPUs (Intel Xeon), summing to 43 s.", "BoltzTraP2, band interpolation and Boltzmann transport, 2 runs (12 atoms, 6 bands): 28 s (3,312 irreducible k-points) and 4.3 min (9,462 irreducible k-points) on 32 vCPUs (AMD EPYC).", "Together these used 4.0 vCPU-hours."]}}